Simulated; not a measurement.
{"formula": "NbRh6Pt2", "space_group": "C2/m", "property": "electric field gradients and quadrupole couplings", "method": {"name": "r²SCAN", "program": "dft", "known_error": "These runs use's own PAW data, which differ from the ground state's."}, "notes": ["The gradients are for atoms at rest. Vzz is the tensor's principal value of largest size. A coupling is the size of eQVzz/h, for the isotope's tabulated quadrupole moment Q (Stone, IAEA, INDC(NDS)-0833, 2021). A site's number counts its element's sites in the structure's order.", "Spin–orbit coupling is left out, which can move the gradients at and beside Pt. In our tests it moved some heavy elements' by next to nothing, and Bi's in Bi₂Se₃ by over half.", "We haven't compared a gradient at Pt with measurement, so the known error doesn't cover it."], "caution": "Some of these results are doubtful; see the notes after them.", "values": {"sites": {"Nb": {"Vzz_1e21_V_per_m2": 1.36, "asymmetry": 0.23, "isotope": "93Nb", "quadrupole_coupling_size_MHz": 10.5, "highest_NQR_line_MHz": 1.74}, "Rh1": {"Vzz_1e21_V_per_m2": -1.28, "asymmetry": 0.61}, "Rh2": {"Vzz_1e21_V_per_m2": 1.1, "asymmetry": 0.63}, "Rh3": {"Vzz_1e21_V_per_m2": -1.13, "asymmetry": 0.18}, "Pt": {"Vzz_1e21_V_per_m2": -3.33, "asymmetry": 0.12, "Vzz_axis": "at 25° to its shortest bond (to Rh)"}}}, "structure": {"cell": {"a": 8.62, "b": 3.87, "c": 8.178, "beta": 107.88}, "sites": [["Nb", "2a", 0, 0, 0], ["Rh", "4i", 0.0021, 0, 0.3321], ["Rh", "4i", 0.3355, 0, 0.1146], ["Rh", "4i", 0.3387, 0, 0.4489], ["Pt", "4i", 0.3326, 0, 0.7767]], "relaxed_in": "r²SCAN", "starting_structure": "a calculated one from the Alexandria database"}, "ground_state": {"method": "r²SCAN", "program": "dft", "energy_above_hull_meV_per_atom": 32, "magnetic_order": "none"}, "notes_on_the_results": {"notes": ["By Löwdin's projections in the DFT code, Pt's d orbitals hold 8.85 electrons, and dxy + dx²−y² − (dxz + dyz)/2 − dz² is +0.02, with z along the axis of Vzz. These counts move charge from anions to cations, so they compare only between sites with like neighbours, and to about 0.03 electron. A positive imbalance makes Vzz more positive, but uneven p orbitals, which aren't counted, often outweigh it.", "The gradient at Pt is what is left of large parts that cancel.", "At Nb, Rh1, Rh2 and Rh3, a coarser mesh of k-points may change the gradient by up to a quarter, or by 0.04 × 10²¹ V/m² where it is small."]}, "run_times": {"this_property": ["r²SCAN single point with electric field gradients (9 atoms, 3,456 k-points): 1.7 min on 16 vCPUs (Intel Xeon).", "r²SCAN single point with electric field gradients on a coarser k-mesh as a check (9 atoms, 1,512 k-points): 3.4 min on 4 vCPUs (Intel Xeon).", "r²SCAN single point (9 atoms, 675 k-points): 20 s on 16 vCPUs (AMD EPYC).", "Together these used 46 vCPU-minutes."]}}